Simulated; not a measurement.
{"formula": "Tl3Sr2USe6", "space_group": "C2/m", "property": "electric field gradients and quadrupole couplings", "method": {"name": "r²SCAN+rVV10", "program": "dft", "known_error": "In our tests on 74 crystals, none a known magnet or with a U, 83 quadrupole couplings lay typically 10% from the measured ones, but small ones can be far off, and in four salts with nearly degenerate d orbitals Fe's Mössbauer splittings were mostly 1.6 to 3 times too large."}, "notes": ["The gradients are for atoms at rest. Vzz is the tensor's principal value of largest size. A coupling is the size of eQVzz/h, for the isotope's tabulated quadrupole moment Q (Stone, IAEA, INDC(NDS)-0833, 2021). A site's number counts its element's sites in the structure's order.", "Spin–orbit coupling is left out, which can move the gradients at and beside Tl and U. In our tests it moved some heavy elements' by next to nothing, and Bi's in Bi₂Se₃ by over half.", "We haven't compared a gradient at Tl1 and Tl2 with measurement, so the known error doesn't cover it.", "The gradients are those of the magnetic state, whose order, uneven filling of the orbitals or slight distortion can give a site a gradient or an asymmetry that the structure's symmetry forbids. Where it makes a site's atoms differ, the largest is given. An NQR line leaves out the hyperfine field of that order, which would split it.", "The remaining notes are on the crystal's structure and ground state.", "A partly filled 5f shell has several states in r²SCAN, and a calculation can end in one that is up to 0.1 eV per atom above the lowest, with another gap and another ranking of the magnetic orders.", "The ground state's moments on uranium are the spins alone, without the orbital moments that spin–orbit coupling brings. The real moments on uranium, and their order, may be quite different, or they may vanish.", "r²SCAN puts the filled 5f levels of uranium too high and the empty ones too low, so the real gap may be much wider than r²SCAN's.", "r²SCAN+rVV10 can choose the wrong magnetic order, or give one to a crystal that really has none."], "structure": {"cell": {"a": 7.541, "b": 12.972, "c": 7.931, "beta": 108.09}, "sites": [["Tl", "2a", 0, 0, 0], ["Tl", "4g", 0, 0.3299, 0], ["Sr", "4h", 0, 0.1656, 0.5], ["U", "2d", 0, 0.5, 0.5], ["Se", "4i", 0.2734, 0, 0.721], ["Se", "8j", 0.2205, 0.35, 0.7107]], "relaxed_in": "r²SCAN+rVV10", "starting_structure": "a calculated one from the Alexandria database"}, "values": {"sites": {"Tl1": {"Vzz_1e21_V_per_m2": 11.4, "asymmetry": 0.6}, "Tl2": {"Vzz_1e21_V_per_m2": -5.87, "asymmetry": 0.0}, "Sr": {"Vzz_1e21_V_per_m2": 2.17, "asymmetry": 0.44, "Vzz_axis": "at 62° to its shortest bond (to Se)", "isotope": "87Sr", "quadrupole_coupling_size_MHz": 16.0, "highest_NQR_line_MHz": 2.62}, "U": {"Vzz_1e21_V_per_m2": null}, "Se1": {"Vzz_1e21_V_per_m2": 3.45, "asymmetry": 0.41}, "Se2": {"Vzz_1e21_V_per_m2": 3.24, "asymmetry": 0.57}}}, "ground_state": {"method": "r²SCAN+rVV10", "program": "dft", "energy_above_hull_meV_per_atom": 0, "magnetic_order": "antiferromagnetic"}, "notes_on_the_results": {"notes": ["In 10²¹ V/m², Vzz comes out as +5.53 (asymmetry 0.20) at U. That isn't given as a value, since the f shell may be partly filled, and this calculation can't be relied on for which of its orbitals are filled."]}, "run_times": {"this_property": ["r²SCAN+rVV10 single point with electric field gradients (24 atoms, 64 k-points, spin-polarised): 87 s on 16 vCPUs (AMD EPYC)."]}}